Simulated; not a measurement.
{"formula": "PbTiO3", "space_group": "C2/c", "property": "point defect", "of": {"defect": "F on O's site", "site": ["O", "8f", 0.1381, 0.2159, 0.8516]}, "method": {"name": "HSE06 supercell at one k-point, with the atoms held where r²SCAN left them after a search in PBEsol, and corrected for its size", "program": "VASP 6.6.1, with our DFT code for the band gap and the permittivities, and pydefect 0.10.1 for the correction"}, "notes": ["Charges from +1 to −1 were calculated, in a supercell of 60 atoms whose images lie 9.5 Å apart. There, at one mean-value k-point, away from Γ, VASP relaxed twelve defect structures with PBEsol, and then, with r²SCAN, the best at each charge that the defect held. A relaxation stops, often at its first step in the second functional, once it is predicted to gain under 4 meV more in the first or 8 meV in the second, and that gain is counted. One that runs out of steps may have up to 50 meV left. The size correction (after Kumagai and Oba) uses a static permittivity of 22 to 56 by axis. Of three sites it is on the one that is lowest at a charge of +1, by 0.08 and 0.09 eV in PBEsol. Its other charges were started only there, and on another site its levels may differ.", "Each charge's spin was chosen at a k-point that splits degenerate levels, and in PBEsol unless another came close there, so a higher one may be the true one. Only the nearest neighbours are listed, so longer bonds may be left out.", "In such a compound of Pb and Ti, HSE06's gap may be too wide as well as too narrow, and the levels' depths err with it.", "The remaining notes are on the crystal's structure and ground state.", "In a wide-gap oxide of Ti, V, Nb, Ta, Mo or W, the gap in r²SCAN is typically 0 to 15% below the measured edge of absorption, by our tests."], "caution": "Some of these results are doubtful; see the notes after them.", "structure": {"cell": {"a": 10.282, "b": 11.968, "c": 5.163, "beta": 88.39}, "sites": [["Pb", "8f", 0.1973, 0.1523, 0.2499], ["Ti", "4e", 0, 0.4304, 0.25], ["Ti", "4e", 0, 0.6977, 0.25], ["O", "8f", 0.0962, 0.4388, 0.9158], ["O", "8f", 0.102, 0.323, 0.4198], ["O", "8f", 0.1381, 0.2159, 0.8516]], "relaxed_in": "r²SCAN", "starting_structure": "a calculated one from the Alexandria database"}, "values": {"host_band_gap_eV": 3.85, "stable_charges": null, "transition_levels": [{"charges": "+1/0", "above_valence_band_eV": 3.27, "below_conduction_band_eV": 0.58}, {"charges": "0/-1", "above_valence_band_eV": null, "below_conduction_band_eV": null}]}, "ground_state": {"method": "r²SCAN", "program": "our DFT code", "energy_above_hull_meV_per_atom": 44, "magnetic_order": "none"}, "notes_on_the_results": {"notes": ["VASP then ran HSE06 on four of the defect's structures and on the perfect cell, with the atoms held. Those are the states that were stable in r²SCAN or might become so, and the hybrid hasn't tested any other charge. The valence-band top is the perfect cell's highest level, moved by r²SCAN's step from its k-point to the true top, and the gap of 3.9 eV is HSE06's by our DFT code. These values leave out spin–orbit coupling, which narrows the ground state's gap by 0.09 eV.", "A carrier is widely spread in the hybrid. In so small a cell its exchange with itself and the size correction then make its level too deep, so that isn't settled.", "As the Fermi level rises through the gap, the defect's charge seems to go from +1 to 0, then −1. (+1/0) lies 3.27 eV above the valence-band top and 0.58 eV below the conduction-band bottom. (0/−1) isn't settled, and came out 3.74 eV above the valence-band top and 0.11 eV below the conduction-band bottom.", "Counting from the valence-band top, the study from r²SCAN's energies, in the same gap, has (+1/0) at 3.12 eV. That study's energy at a charge of 0 isn't plain r²SCAN's, whose self-interaction tends to spread a carrier. The trapped electron's energy is taken from its orbital, as calculated in the same structure without that carrier.", "At a charge of +1, it has 1 Ti at 2.02 Å, where O had 1 Ti at 1.84 Å. At a charge of 0, with one unpaired electron and 90% of the atoms' spin on two Ti, it has 1 Ti at 2.05 Å and 1 Pb at 2.48 Å, where O had 1 Ti at 1.84 Å and 1 Pb at 2.29 Å. At a charge of −1, with two unpaired electrons and 49% of the atoms' spin on two Ti, it has 1 Ti at 2.04 Å and 1 Pb at 2.46 Å, where O had 1 Ti at 1.84 Å and 1 Pb at 2.29 Å.", "At a charge of −1 a carrier has a wide orbital, which in so small a cell gains up to 0.14 eV too much by exchange with itself, so it may be bound that much less. With self-interaction taken out, the study in r²SCAN traps an electron 0.74 eV from the conduction-band bottom, at a charge of 0. Methods can differ by half an eV or more on such a carrier, even on one structure.", "At a charge of −1 the extra electrons spread widely from each of the search's usual starting structures that settled in PBEsol, whose conduction band lies too low. So three distorted starting structures were relaxed again at a k-point where that band lies 0.08 eV higher. None gave a settled structure with those electrons localised in the gap. A DX centre isn't ruled out.", "No starting structure put a second electron into the first one's distortion, so a state with two may lie lower than any here, which would deepen its level or add one.", "The remaining notes are on the crystal's structure and ground state.", "The crystal's relaxation moved far from the starting structure.", "The crystal lies 44 meV per atom above another structure of this formula, a measured one (COD 2107521) in space group P4mm."], "on_the_method": {"known_error": "Twenty donors' levels were 0.13 eV from measured ones on average, but the eight deeper than 0.1 eV were 0.3 off and the worst 1.2."}}, "run_times": {"this_property": ["Our DFT code, r²SCAN single point (20 atoms, 30 k-points): 6 s on 4 vCPUs (AMD EPYC).", "Our DFT code, HSE06 single point with band energies (20 atoms, 16 k-points, bands at 3 k-points): 80 s on 16 vCPUs (Intel Xeon).", "Our DFT code, r²SCAN single point with band energies (20 atoms, 54 k-points, bands at 4 k-points): 16 s on 4 vCPUs (Intel Xeon).", "Our DFT code, r²SCAN DFPT Γ-point phonons, permittivity and Born charges with their ground state (20 atoms, 30 k-points, further k-points of its own for the field's response): 29 s on 16 vCPUs (AMD EPYC).", "pydefect, finite-size charge corrections, 17 runs: 2 to 3 s each on 4 vCPUs, summing to 36 s.", "Its runs, timed or not, include those on the perfect crystal, and the semilocal search for the defect's structures."]}}